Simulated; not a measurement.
{"formula": "Na3PS4", "space_group": "I-43m", "property": "band gap under pressure", "method": {"name": "r²SCAN, from cells of slightly less and more volume with the shape and atoms relaxed, at 0 K", "program": "dft", "known_error": "In our tests of r²SCAN on nine mostly stiff crystals without moments, the gap's dE/d ln V was on average 1.0 eV from the measured one and its dE/dP 7 meV per GPa, though a soft crystal's error per GPa can be many times that."}, "notes": ["The remaining notes are on the crystal's structure and ground state.", "The gap in r²SCAN is typically 20 to 30% too narrow, by our tests."], "values": {"gap_slope_with_pressure_meV_per_GPa": -59.8, "gap_slope_with_log_volume_eV": 1.6, "least_direct_gap_slope_with_log_volume_eV": 1.6, "hydrostatic_bulk_modulus_GPa": 26.8}, "structure": {"cell": {"a": 6.977}, "sites": [["Na", "6b", 0, 0.5, 0.5], ["P", "2a", 0, 0, 0], ["S", "8c", 0.1705, 0.1705, 0.1705]], "relaxed_in": "r²SCAN", "starting_structure": "a calculated one from the Open Quantum Materials Database"}, "ground_state": {"method": "r²SCAN", "program": "dft", "energy_above_hull_meV_per_atom": 6, "band_gap_eV": 2.69, "magnetic_order": "none"}, "notes_on_the_results": {"notes": ["With 2% less and more volume (steps of 0.02 in ln V), and the shape and atoms relaxed, the pressure changes by +0.57 and −0.50 GPa, which is a bulk modulus of 26.8 GPa.", "The r²SCAN gap changes by −31 meV when squeezed and by +33 meV when stretched, so dE/d ln V is 1.60 eV and dE/dP is −59.8 meV per GPa.", "The gap stays direct, so the least direct gap has nearly the same slope.", "The remaining notes are on the crystal's structure and ground state.", "The crystal lies 6 meV per atom above another structure of this formula, a measured one (COD 7229732) in space group P-42_1c."]}, "run_times": {"this_property": ["r²SCAN relaxation in a fixed cell, 3 runs (8 atoms, 6×6×6 k-mesh): from 11 s (2 steps) to 15 s (3 steps) on 4 vCPUs (AMD EPYC), summing to 39 s.", "r²SCAN single point with band energies, 3 runs (8 atoms, 4×4×4 k-mesh, bands at 22 k-points): 6 to 7 s each on 4 vCPUs (AMD EPYC), summing to 19 s.", "Together these used 3.9 vCPU-minutes."]}}